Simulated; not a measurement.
{"formula": "KSrCoBr5", "space_group": "C2/c", "property": "effective masses", "method": {"name": "r²SCAN+U+rVV10 without spin–orbit coupling or phonons, as the bare bands' conductivity masses, averaged over each edge's carriers at 300 K", "program": "The DFT code and BoltzTraP2 26.3.1"}, "notes": ["A carrier's mass is the harmonic mean over directions.", "The distance to the next band is the least at one k-point, among the states within 0.1 eV of the edge.", "The moments are held in their order, which a real crystal may have lost at 300 K. Another order, even of nearly the same energy, can halve or double a heavy mass.", "Values are capped at 50 mₑ. A heavier mass is only rough, and the interpolation's noise can make it far too light.", "These masses can depend strongly on the U, and with the same U two codes differed by a quarter in one of our tests. Real carriers in such a crystal may hop as small polarons, which are left out.", "The remaining notes are on the crystal's structure and ground state.", "In our tests on five chlorides and bromides, the gap in r²SCAN with a U was up to 1.5 eV too narrow.", "r²SCAN+U+rVV10 can choose the wrong magnetic order, or give one to a crystal that really has none."], "caution": "Some of these results are doubtful; see the notes after them.", "structure": {"cell": {"a": 9.408, "b": 12.619, "c": 10.285, "beta": 112.63}, "sites": [["K", "4e", 0, 0.3595, 0.25], ["Sr", "4a", 0, 0, 0], ["Co", "4e", 0, 0.6822, 0.25], ["Br", "4e", 0, 0.1086, 0.25], ["Br", "8f", 0.1364, 0.2103, 0.6414], ["Br", "8f", 0.1656, 0.4293, 0.9419]], "relaxed_in": "r²SCAN+U+rVV10 (U = 2.3 eV on Co)", "starting_structure": "a calculated one from the Alexandria database"}, "values": {"electron_mass_mₑ": "over 50", "electron_masses_by_direction_mₑ": {"at 9° from c": 30, "at 9° from the normal to the bc plane": 43, "along b": "over 50"}, "electron_density_of_states_mass_mₑ": 19, "effective_density_of_conduction_states_at_300_K_per_cm3": 2e+21, "distance_to_the_next_conduction_band_of_its_spin_eV": 0.0, "hole_mass_mₑ": 5.2, "hole_masses_by_direction_mₑ": {"at 2° from the normal to the bc plane": 2.7, "at 2° from c": 8.2, "along b": 13}, "hole_density_of_states_mass_mₑ": 5.0, "effective_density_of_valence_states_at_300_K_per_cm3": 2.8e+20, "distance_to_the_next_valence_band_of_its_spin_eV": 0.0}, "ground_state": {"method": "r²SCAN+U+rVV10", "program": "dft", "energy_above_hull_meV_per_atom": 66, "magnetic_order": "antiferromagnetic", "kind_of_order_is_decided_in_this_method": false}, "notes_on_the_results": {"notes": ["Electrons: 29.8 mₑ at 9° from c, 42.8 at 9° from the normal to the bc plane and 380 along b, with a harmonic mean of 50. Their density-of-states mass, with all bands and valleys, is 18.5 mₑ. At the edge's own wavevector, the next band of its spin lies 0.01 eV higher. Among the states within 0.1 eV of the edge, that vertical distance falls to zero.", "The magnetic cell is twice as large as the crystal's primitive cell. That folds the bands, so the next band can be the same one, brought from another wavevector.", "A check of the slopes at some points suggests that the interpolation makes the electrons about 12% too heavy.", "The remaining notes are on the crystal's structure and ground state.", "The magnetic order is undecided, since the lowest states are too close to rank with confidence.", "The gap depends on the order: in r²SCAN+U+rVV10 and on the same k-points, another state, with a net moment of 3.0 μB per formula unit, has a gap that is 0.07 eV narrower."], "on_the_method": {"known_error": "We have no test on magnets or on bands as narrow as its electrons' and holes', whose masses depend strongly on the functional and the U, and whose real carriers often hop as small polarons."}}, "run_times": {"this_property": ["r²SCAN+U+rVV10 single point with band energies, 8 runs (32 atoms, 48 k-points, spin-polarised): from 51 s (bands at 1 k-point) to 11 min (bands at 160 k-points) on 16 vCPUs (Intel Xeon), summing to 35 min.", "BoltzTraP2, band interpolation and Boltzmann transport (32 atoms, 40 bands, 203 irreducible k-points): 7 s on 4 vCPUs (AMD EPYC).", "Together these used 9.3 vCPU-hours."]}}